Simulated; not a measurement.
{"formula": "EuHgSn", "space_group": "P6_3mc", "property": "relaxed structure and formation energy", "method": {"name": "r²SCAN", "program": "our DFT code", "known_error": "On alloys and other crystals with few anions or none in our tests, it missed measured formation enthalpies by 0.05 eV per atom and volumes by 1.5% on average. Its competing phases and elements may have used one too. Put on one zero, their energies agreed within 0.13 meV per atom in nine of ten, but about one magnetic run in fifty ended in another state."}, "notes": ["A learned potential took the relaxation's first steps, and DFT finished it. No distortion of lower symmetry was looked for, except any that an order of spins or orbitals brings, so the crystal may be unstable against one.", "The values with spin–orbit coupling rest on a further run, with no atom moved and the spins started along c. All the others leave it out. In our tests on six compounds, our DFT code and VASP differed by 0.01 eV per atom on average in the coupling's effect on the formation energy.", "The hull is built from a list of measured and predicted phases of these elements, in the same method. Most of those were relaxed by a learned potential and then loosely by DFT, which in a few left the potential's cell as it was.", "The states at the Fermi level are averaged over about 0.1 eV.", "So a metal's formation energy can be about 0.1 eV too high for each Sn atom, as our fit to measured intermetallics also finds, with a wide scatter. That changes its energy above the hull only where elemental Sn is a competing phase.", "r²SCAN can choose the wrong magnetic order in a metal."], "caution": "Some of these results are doubtful; see the notes after them.", "values": {"formation_energy_eV_per_atom": -0.654, "energy_above_hull_meV_per_atom": 0, "cohesive_energy_eV_per_atom": 2.62, "band_gap_eV": 0.0, "states_at_fermi_level_per_eV_per_atom": 0.14, "unenhanced_sommerfeld_coefficient_mJ_per_K2_per_mol_of_atoms": 0.32, "density_g_per_cm3": 9.43, "volume_Å3_per_atom": 27.65, "magnetic_order": "ferromagnetic", "kind_of_order_is_decided_in_this_method": false, "net_moment_μB_per_formula_unit": 7.02, "formation_energy_with_spin_orbit_eV_per_atom": -0.69, "band_gap_with_spin_orbit_eV": 0.0, "states_at_fermi_level_with_spin_orbit_per_eV_per_atom": 0.18, "dimensions_of_bonding": 3, "is_polar": true, "nearest_neighbours_Å": {"Hg–Sn": 2.93, "Eu–Hg": 3.23}, "neighbours": {"Eu": "6 Hg (3 at 3.23 and 3 at 3.73 Å), 6 Sn (3 at 3.31 and 3 at 3.62 Å) and 2 Eu at 3.96 Å", "Hg": "4 Sn (3 at 2.93 and 1 at 3.25 Å) and 6 Eu (3 at 3.23 and 3 at 3.73 Å)", "Sn": "4 Hg (3 at 2.93 and 1 at 3.25 Å) and 6 Eu (3 at 3.31 and 3 at 3.62 Å)"}, "lowest_mixture_of_other_formulas": [{"formula": "EuHg3", "space_group": "P6_3/mmc", "share_of_atoms": 0.444, "formation_energy_eV_per_atom": -0.475, "structure_is_from": "the Materials Project"}, {"formula": "Eu3Sn5", "space_group": "Cmcm", "share_of_atoms": 0.444, "formation_energy_eV_per_atom": -0.672, "structure_is_from": "the Materials Project"}, {"formula": "EuSn", "space_group": "Cmcm", "share_of_atoms": 0.111, "formation_energy_eV_per_atom": -0.806, "structure_is_from": "the Materials Project"}], "energy_above_that_mixture_meV_per_atom": -55}, "structure": {"cell": {"a": 4.919, "c": 7.916}, "sites": [["Eu", "2a", 0, 0, 0], ["Hg", "2b", "1/3", "2/3", 0.1946], ["Sn", "2b", "1/3", "2/3", 0.7841]], "relaxed_in": "r²SCAN", "before_relaxation": {"source": "a calculated one from the Materials Project", "space_group": "P6_3mc", "cell": {"a": 4.928, "c": 7.931}, "sites": [["Eu", "2a", 0, 0, 0], ["Hg", "2b", "1/3", "2/3", 0.1944], ["Sn", "2b", "1/3", "2/3", 0.7852]]}}, "notes_on_the_results": {"notes": ["The formation energy is relative to distorted bcc Eu (antiferromagnetic in r²SCAN), solid Hg and grey Sn.", "Learned potentials relaxed some other structures of this formula and put them higher, and DFT didn't calculate them, so one may still be lower. The nearest are in space groups Pnma and P6_3/mmc, and are estimated to lie about 25 and 55 meV per atom higher.", "The relaxed crystal is itself among the listed phases, one from the Materials Project, and the Materials Project or the COD lists a sample in its space group.", "The magnetic order is undecided, since the lowest states are too close to rank with confidence.", "It has no gap, as the valence and conduction bands overlap, by at least 0.67 eV.", "With spin–orbit coupling it has no gap, as the valence and conduction bands, of both spins together, overlap by at least 0.34 eV. Without it there is none, as they overlap by at least 0.60 eV. The two overlaps come from different k-points, so a change in them needn't all be the coupling's."]}, "run_times": {"relaxation_and_ground_state": ["Our DFT code, r²SCAN single point, 9 runs (spin-polarised): from 12 s (6 atoms, 75 k-points) to 37 s (6 atoms, 800 k-points) on 4 vCPUs (AMD EPYC), summing to 3.2 min.", "Our DFT code, r²SCAN single point, 5 runs (12 atoms, spin-polarised): from 12 s (120 k-points, light settings) to 42 s (400 k-points) on 16 vCPUs, summing to 1.8 min.", "Our DFT code, r²SCAN relaxation (6 atoms, 320 k-points, spin-polarised, 5 steps): 14 s on 16 vCPUs (Intel Xeon).", "Our DFT code, r²SCAN single point with band energies, 2 runs (6 atoms, 800 k-points, spin-polarised): 37 s (bands at 357 k-points) and 50 s (bands at 138 k-points) on 16 vCPUs.", "Our DFT code, r²SCAN single point with band energies, 2 runs (6 atoms, 800 k-points, spin-polarised): 40 s (bands at 14 k-points) and 69 s (bands at 27 k-points) on 4 vCPUs (AMD EPYC).", "Our DFT code, r²SCAN single point with density of states (6 atoms, 144 k-points, 1,152-point k-mesh for the density of states, spin-polarised): 36 s on 4 vCPUs (AMD EPYC).", "Our DFT code, r²SCAN+SOC single point with density of states (6 atoms, 144 k-points, 1,152-point k-mesh for the density of states): 80 s on 16 vCPUs (AMD EPYC).", "Our DFT code, r²SCAN+SOC single point with band energies (6 atoms, 144 k-points, bands at 16 k-points): 2.8 min on 4 vCPUs (AMD EPYC).", "Together these used 1.9 vCPU-hours."]}}